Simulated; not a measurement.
{"formula": "TlMnUS3", "space_group": "Cmcm", "property": "band gap", "method": {"name": "HSE06, without phonons or spin–orbit coupling", "program": "dft", "known_error": "We have no test on such magnets, and in our tests on four magnetic dioxides of actinides HSE06 missed the measured gap by 0.3 eV on average."}, "notes": ["Whether the gap is direct is judged in the zone of the magnetic cell, which is twice as large as the crystal's primitive cell and folds its bands.", "Spin–orbit coupling, which is left out, may narrow or close this gap.", "In our tests on 202 insulators with thallium, it took 0.15 eV off the gap in the median, and up to 1.0.", "HSE06 can hold up moments and open a false gap in a compound that is really a metal, as many with one d electron or a mixed valence are.", "HSE06 with spin–orbit coupling isn't set up here for magnets.", "The remaining notes are on the crystal's structure and ground state.", "A partly filled 5f shell has several states in r²SCAN, and a calculation can end in one that is up to 0.1 eV per atom above the lowest, with another gap and another ranking of the magnetic orders.", "The ground state's moments on uranium are the spins alone, without the orbital moments that spin–orbit coupling brings. The real moments on uranium, and their order, may be quite different, or they may vanish.", "r²SCAN puts the filled 5f levels of uranium too high and the empty ones too low, which can close a gap.", "Without a U, r²SCAN can turn an insulating sulfide or selenide with moments into a metal, as r²SCAN did GaV₄S₈ in our tests, though most such metals had no gap in HSE06 either.", "r²SCAN can give a metal moments that are too large, or that the real one lacks, and can choose the wrong order."], "caution": "Some of these results are doubtful; see the notes after them.", "values": {"band_gap_eV": 0.1, "gap_type": "indirect", "least_direct_gap_eV": 0.62, "band_gap_with_spin_orbit_eV": null}, "structure": {"cell": {"a": 4.061, "b": 14.008, "c": 10.784}, "sites": [["Tl", "4c", 0, 0.2566, 0.25], ["Mn", "4c", 0, 0.5414, 0.25], ["U", "4a", 0, 0, 0], ["S", "4c", 0, 0.9443, 0.25], ["S", "8f", 0, 0.3729, 0.5621]], "relaxed_in": "r²SCAN", "starting_structure": "a calculated one from the Alexandria database"}, "ground_state": {"method": "r²SCAN", "program": "dft", "energy_above_hull_meV_per_atom": 47, "band_gap_eV": 0.0, "band_gap_with_spin_orbit_eV": 0.0, "magnetic_order": "antiferromagnetic", "kind_of_order_is_decided_in_this_method": false}, "notes_on_the_results": {"notes": ["HSE06's state is the lower of two that were found with the d or f orbitals filled differently, by 5 meV per atom.", "The remaining notes are on the crystal's structure and ground state.", "The magnetic order is undecided, since the lowest states are too close to rank with confidence."]}, "run_times": {"this_property": ["HSE06 single point with band energies, 5 runs (24 atoms, 24 k-points, spin-polarised): from 21 min to 96 min (both of those: bands at 7 k-points) on 32 vCPUs (Intel Xeon), summing to 4.6 h.", "PBEsol+U single point, 3 runs (24 atoms, 6 k-points, spin-polarised): 30 s to 5.2 min each on 4 vCPUs (Intel Xeon), summing to 7.2 min.", "PBEsol+U search for the lowest filling of the orbitals (24 atoms, 6 k-points, spin-polarised, light settings): 4.6 min on 4 vCPUs (Intel Xeon).", "Together these used 147 vCPU-hours."]}}